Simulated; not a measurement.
{"formula": "InGa4Bi", "space_group": "F-43m", "property": "electric field gradients and quadrupole couplings", "method": {"name": "r²SCAN", "program": "dft", "known_error": "In our tests on 74 crystals, 83 quadrupole couplings of various elements lay typically 10% from the measured ones, and within 25% four times in five, though small ones can be far off."}, "notes": ["The gradients are for atoms at rest. Vzz is the tensor's principal value of largest size. A coupling is the size of eQVzz/h, for the isotope's tabulated quadrupole moment Q (Stone, IAEA, INDC(NDS)-0833, 2021).", "Spin–orbit coupling is left out, which can move the gradients at and beside In and Bi. In our tests it moved some heavy elements' by next to nothing, and Bi's in Bi₂Se₃ by over half."], "structure": {"cell": {"a": 8.076}, "sites": [["In", "4a", 0, 0, 0], ["Ga", "16e", 0.6257, 0.6257, 0.6257], ["Bi", "4c", 0.25, 0.25, 0.25]], "relaxed_in": "r²SCAN", "starting_structure": "a calculated one from the Alexandria database"}, "values": {"sites": {"In": {"Vzz_1e21_V_per_m2": 0.0}, "Ga": {"Vzz_1e21_V_per_m2": -2.43, "asymmetry": 0.0, "Vzz_axis": "along ⟨111⟩", "isotope": "69Ga", "quadrupole_coupling_size_MHz": 10.0, "highest_NQR_line_MHz": 5.02}, "Bi": {"Vzz_1e21_V_per_m2": 0.0}}}, "ground_state": {"method": "r²SCAN", "program": "dft", "energy_above_hull_meV_per_atom": 218, "magnetic_order": "none"}, "notes_on_the_results": {"notes": ["Among the atoms of Ga, Vzz lies along 4 different directions.", "By Löwdin's projections, Ga's p orbital along the axis of Vzz holds 0.61 electrons, and the two across it 0.60 each on average. These counts move charge from anions to cations, so they compare only between sites with like neighbours, and to about 0.03 electron. In our tests an imbalance of under 0.2 electron followed the gradient poorly."]}, "run_times": {"this_property": ["r²SCAN single point with electric field gradients, 2 runs (6 atoms): 15 s (11×11×11 k-mesh) and 24 s (15×15×15 k-mesh) on 4 vCPUs (AMD EPYC).", "r²SCAN single point (6 atoms, 9×9×9 k-mesh): 10 s on 4 vCPUs (AMD EPYC).", "Together these used 3.3 vCPU-minutes."]}}